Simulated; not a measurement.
{"molecule": "RhClBr", "what": "How bromochlororhodium ionises, takes up an electron and breaks into ions, in the gas", "formula": "BrClRh", "about": "Each species is calculated as one molecule in vacuum, in its lowest form found. Molecules are chosen to fill series, and some have never been made.", "series": ["The ions of MClBr, in the gas", "The ions of RhClX, in the gas", "The ions of RhClₙBr, in the gas", "The ions of RhCl₂₋ₙBrₙ, in the gas", "The ions of RhClBrₙ, in the gas", "Ions by the loss of Cl from MClBr, in the gas", "Ions by the loss of Cl from RhClX, in the gas", "Ions by the loss of Cl from RhClBrₙ, in the gas", "Ions by the loss of Br from MClBr, in the gas", "Ions by the loss of X from RhClX, in the gas", "Ions by the loss of Br from RhClₙBr, in the gas"], "method": {"program": "PySCF 2.15.1, with density fitting. Our own code converges most of its orbitals, by direct minimisation, moves the atoms, and does some of its sums in a faster order.", "structures": "Relaxed in ωB97X-D3(BJ) and def2-TZVP (def2-SVP on C and H past 12 atoms), with core potentials beyond Kr, and with diffuse s and p functions for an anion. Differences of its forces gave the harmonic vibrations. Hirshfeld's charges and spins rest on spherical, spin-restricted Hartree–Fock atoms in their ground configurations, with fractional fillings.", "search": "A neutral's shapes, conformers and spins were searched with the learned potential OrbMol-v2, and then with DFT. Each ion was relaxed in its likely spins, first in def2-SVP, from the neutral's structure, from forms that the potential proposed and, with up to 8 atoms, from stretched and bent ones. It's the lowest form that any start reached, even if its bonds changed. Other isomers weren't searched for, and may lie lower.", "energies": "Differences of single points on those structures, with all electrons and scalar relativity (X2C), in x2c-TZVPPall with diffuse s, p and d functions (on H, x2c-TZVPall with a diffuse s). Each electronic state is the lowest found in ωB97X-D3(BJ), and the other methods start from it. Open shells are unrestricted, and so is a singlet where that was found to lower it. The main method is ωB97M-V, whose VV10 term is added after convergence, and B2GP-PLYP is a double hybrid. Each species has the spin that is lowest in ωB97M-V, unless all three other functionals put another lower. PBE0, and r²SCAN more so, tend to spread a hole or an extra electron too widely, which makes such ions too stable. An anion counts only if it holds its electron, in ωB97M-V and at its own structure, since the energy of one that doesn't depends on the basis.", "CCSD(T)": "On BHandHLYP's determinant of the same state, in x2c-QZVPPall with diffuse s to f functions (on H, x2c-TZVPPall with diffuse s and p). The empty orbitals are cut to the natural ones with fillings over about 10⁻⁴, and MP2 adds the rest. The valence is correlated, with the outer core of groups 1 to 12 and the filled d shell of groups 13 and 14. It isn't extrapolated to a complete basis.", "shared_terms": "Every method's value includes the same spin–orbit shift, from two-component X2C with Boettger's screening, in a split-valence basis, with 30% exact and 70% non-collinear Slater exchange, whose spin part is scaled where a transition metal's spin would otherwise change. In tests that scaling itself lowered a state by up to 0.14 eV (2% of an ionisation energy), and which states had it isn't recorded. The shift can also miss much of a degenerate level's lowering, which matters most in small radicals of heavy metals. Adiabatic values and thresholds are for 0 K, with the same unscaled zero-point energies. Vertical ones have none. An affinity is positive where the anion lies below the neutral.", "neutrals_whose_search_was_refined_in_PBE0-D3(BJ)_in_dft": ["RhBr", "RhCl"]}, "checks_against_measurements": ["On 24 measured vertical ionisation energies of transition metals' compounds (d⁰ and d¹⁰ halides and oxides, metallocenes and two carbonyls), ωB97M-V is off by a mean of 0.22 eV (2.3%), which passes the limit of 5% that was set beforehand, as do its trends. It had no case like this one, so this counts as unchecked.", "On 23 measured adiabatic ionisation energies of transition metals' compounds (small oxides, carbonyls, Cp compounds and three monofluorides), ωB97M-V is off by a mean of 0.22 eV (2.9%), which passes the limit of 5% that was set beforehand, as do its trends. It had no case like this one, so this counts as unchecked.", "On 36 measured adiabatic electron affinities of transition metals' compounds (mostly oxides and carbonyls, with only two halides), ωB97M-V is off by a mean of 0.20 eV (9.8%), which passes the limit of 12% that was set beforehand, as do its trends. It had no case like this one, so this counts as unchecked.", "On 14 measured vertical detachment energies (two thirds of them of metal halides' closed-shell anions), ωB97M-V is off by a mean of 0.13 eV (2.7%), but that is too few to judge. It gave no value for 1 more. Its mean signed error is -2.0%, and its largest is 0.22 eV. Its differences between related molecules are 17% off, and 5 of the 5 that are clearly not zero have the right sign. The other methods' mean errors are PBE0-D3(BJ) 11.1% on 14, r²SCAN-D4 15.0% on 14, B2GP-PLYP-D3(BJ) 5.4% on 14, CCSD(T) 1.2% on 14.", "On 16 measured thresholds of dissociative ionisation (of halomethanes, three hydrides and three carbonyls), ωB97M-V is off by a mean of 0.25 eV (2.1%), which passes the limit of 3% that was set beforehand, as do its trends. It had no case like this one, so this counts as unchecked.", "Vertical affinities and the other thresholds have no check of their own."], "check_of_the_search": "120 of these molecules, of up to 25 atoms, were drawn at random and calculated again from other starts, with twice the search. Of 63 main-group ones, 59 kept their ionisation energies and adiabatic affinity within 0.05 eV (about 0.5% of an ionisation energy), and in 1 a value changed by over 0.2 eV or only one search found the ion. Of 57 with a transition metal, 54 kept their ionisation energies and adiabatic affinity within 0.05 eV (about 0.5% of an ionisation energy), and in none a value changed by over 0.2 eV or only one search found the ion.", "check_in_a_second_code": "Psi4 1.11 repeated ωB97M-V's single points for 56 small molecules drawn at random, from its own first guess and with no search for the electronic state. Of 99 adiabatic ionisation energies and affinities, 88 agree within 0.02 eV (about 0.2% of an ionisation energy, or 1% of an affinity), and 9 differ by over 0.1 eV. In 8 of those Psi4's total energies are the higher, as they would be if it stopped in a higher state. The median difference is 0.3 meV. ", "doubts": ["Some of these results are doubtful; see the notes after them."], "ionisation": {"vertical_ionisation_energy": {"eV": {"ωB97M-V": 10.15, "PBE0-D3(BJ)": 9.73, "r²SCAN-D4": 9.42, "B2GP-PLYP-D3(BJ)": 9.9, "CCSD(T)": 9.9}, "agreement": "They agree on its sign, and span 0.73 eV (7% of ωB97M-V's).", "of_which_eV": {"spin–orbit": -0.03}}, "adiabatic_ionisation_energy": {"eV": {"ωB97M-V": 9.96, "PBE0-D3(BJ)": 9.81, "r²SCAN-D4": 9.61, "B2GP-PLYP-D3(BJ)": 9.75, "CCSD(T)": 9.78}, "agreement": "They agree on its sign, and span 0.35 eV (4% of ωB97M-V's).", "of_which_eV": {"zero-point": 0.01, "spin–orbit": -0.05}}, "the_ion's_relaxation_from_the_neutral's_structure_in_ωB97M-V_eV": -0.18, "the_orbital_that_is_emptied_in_ωB97M-V": {"percent_on": {"Rh 4d": 94, "Br 4p": 4}, "rms_radius_Å": 1.1, "without_that_electron_it_is_a": "quintet"}}, "attachment": {"vertical_electron_affinity": {"eV": {"ωB97M-V": 3.33, "PBE0-D3(BJ)": 3.15, "r²SCAN-D4": 3.15, "B2GP-PLYP-D3(BJ)": 3.42, "CCSD(T)": 3.39}, "agreement": "They agree on its sign, and span 0.27 eV (8% of ωB97M-V's).", "of_which_eV": {"spin–orbit": 0.01}}, "adiabatic_electron_affinity": {"eV": {"ωB97M-V": 3.47, "PBE0-D3(BJ)": 3.24, "r²SCAN-D4": 3.23, "B2GP-PLYP-D3(BJ)": 3.53, "CCSD(T)": 3.47}, "agreement": "They agree on its sign, and span 0.30 eV (9% of ωB97M-V's).", "of_which_eV": {"zero-point": 0.01, "spin–orbit": 0.02}}, "anion's_vertical_detachment_energy": {"eV": {"ωB97M-V": 3.58, "PBE0-D3(BJ)": 3.36, "r²SCAN-D4": 3.32, "B2GP-PLYP-D3(BJ)": 3.65, "CCSD(T)": 3.59}, "agreement": "They agree on its sign, and span 0.33 eV (9% of ωB97M-V's).", "of_which_eV": {"spin–orbit": -0.02}}, "the_ion's_relaxation_from_the_neutral's_structure_in_ωB97M-V_eV": -0.13, "the_extra_electron's_orbital_in_the_relaxed_anion_in_ωB97M-V": {"percent_on": {"Rh 4d": 61, "Rh 5s": 26, "Cl 3p": 6, "Br 4p": 6}, "rms_radius_Å": 1.5, "without_that_electron_it_is_a": "quartet"}}, "breaking": {"a_threshold_is": "The least energy that an electron has to bring, for two parts at rest in their lowest forms. An ion can appear later than that, since no barrier or rate of breaking is calculated, and attachment happens only at the molecule's resonances, which aren't calculated either. A negative threshold means that the step gives out energy. To break a bond into neutrals or an ion pair, an electron usually has to excite the molecule first, which can take several eV more than the energy given. Only the breaks that are listed were calculated, and another, such as one within a ligand or the loss of H2 or HX, may need less.", "breaks": [{"parts": [{"species": "RhBr", "name": "rhodium monobromide", "spins": {"RhBr": "triplet", "RhBr⁺": "quartet", "RhBr⁻": "doublet"}, "in_ωB97M-V_eV": {"adiabatic ionisation energy": 8.78, "adiabatic electron affinity": 1.59}}, {"species": "Cl", "name": "chlorine atom", "spins": {"Cl": "doublet", "Cl⁺": "triplet", "Cl⁻": "singlet"}, "in_ωB97M-V_eV": {"adiabatic ionisation energy": 12.99, "adiabatic electron affinity": 3.59}}], "thresholds": [{"bond dissociation energy at 0 K": "RhClBr → RhBr + Cl", "eV": {"ωB97M-V": 2.98, "PBE0-D3(BJ)": 3.15, "r²SCAN-D4": 3.41, "B2GP-PLYP-D3(BJ)": 2.9, "CCSD(T)": 3.08}, "agreement": "They agree on its sign, and span 0.51 eV (17% of ωB97M-V's).", "of_which_eV": {"zero-point": -0.03, "spin–orbit": -0.06}}, {"dissociative ionisation": "e⁻ + RhClBr → RhBr⁺ + Cl + 2 e⁻", "eV": {"ωB97M-V": 11.76, "PBE0-D3(BJ)": 11.8, "r²SCAN-D4": 11.96, "B2GP-PLYP-D3(BJ)": 11.64, "CCSD(T)": 11.8}, "agreement": "They agree on its sign, and span 0.32 eV (3% of ωB97M-V's).", "of_which_eV": {"zero-point": -0.03, "spin–orbit": -0.22}, "dissociation_energy_of_RhClBr⁺_into_these_in_ωB97M-V_eV": 1.8}, {"dissociative ionisation": "e⁻ + RhClBr → RhBr + Cl⁺ + 2 e⁻", "eV": {"ωB97M-V": 15.96, "PBE0-D3(BJ)": 16.12, "r²SCAN-D4": 16.44, "B2GP-PLYP-D3(BJ)": 15.79, "CCSD(T)": 15.98}, "agreement": "They agree on its sign, and span 0.65 eV (4% of ωB97M-V's).", "of_which_eV": {"zero-point": -0.03, "spin–orbit": -0.03}, "dissociation_energy_of_RhClBr⁺_into_these_in_ωB97M-V_eV": 6.01}, {"dissociative attachment": "e⁻ + RhClBr → RhBr⁻ + Cl", "eV": {"ωB97M-V": 1.39, "PBE0-D3(BJ)": 1.6, "r²SCAN-D4": 1.74, "B2GP-PLYP-D3(BJ)": 1.23, "CCSD(T)": 1.44}, "agreement": "They agree on its sign, and span 0.51 eV (37% of ωB97M-V's).", "of_which_eV": {"zero-point": -0.04, "spin–orbit": -0.13}, "dissociation_energy_of_RhClBr⁻_into_these_in_ωB97M-V_eV": 4.86}, {"dissociative attachment": "e⁻ + RhClBr → RhBr + Cl⁻", "eV": {"ωB97M-V": -0.61, "PBE0-D3(BJ)": -0.37, "r²SCAN-D4": -0.16, "B2GP-PLYP-D3(BJ)": -0.61, "CCSD(T)": -0.45}, "agreement": "They agree on its sign, and span 0.45 eV (74% of ωB97M-V's).", "of_which_eV": {"zero-point": -0.03, "spin–orbit": -0.02}, "dissociation_energy_of_RhClBr⁻_into_these_in_ωB97M-V_eV": 2.86}, {"ion pair": "e⁻ + RhClBr → RhBr⁺ + Cl⁻ + e⁻", "eV": {"ωB97M-V": 8.17, "PBE0-D3(BJ)": 8.28, "r²SCAN-D4": 8.39, "B2GP-PLYP-D3(BJ)": 8.13, "CCSD(T)": 8.28}, "agreement": "They agree on its sign, and span 0.26 eV (3% of ωB97M-V's).", "of_which_eV": {"zero-point": -0.03, "spin–orbit": -0.18}}]}, {"parts": [{"species": "RhCl", "name": "rhodium monochloride", "spins": {"RhCl": "triplet", "RhCl⁺": "quartet", "RhCl⁻": "doublet"}, "in_ωB97M-V_eV": {"adiabatic ionisation energy": 9.02, "adiabatic electron affinity": 1.52}}, {"species": "Br", "name": "bromine atom", "spins": {"Br": "doublet", "Br⁺": "triplet", "Br⁻": "singlet"}, "in_ωB97M-V_eV": {"adiabatic ionisation energy": 11.71, "adiabatic electron affinity": 3.23}}], "thresholds": [{"bond dissociation energy at 0 K": "RhClBr → RhCl + Br", "eV": {"ωB97M-V": 2.45, "PBE0-D3(BJ)": 2.73, "r²SCAN-D4": 2.99, "B2GP-PLYP-D3(BJ)": 2.49, "CCSD(T)": 2.64}, "agreement": "They agree on its sign, and span 0.54 eV (22% of ωB97M-V's).", "of_which_eV": {"zero-point": -0.03, "spin–orbit": -0.17}}, {"dissociative ionisation": "e⁻ + RhClBr → RhCl⁺ + Br + 2 e⁻", "eV": {"ωB97M-V": 11.47, "PBE0-D3(BJ)": 11.64, "r²SCAN-D4": 11.77, "B2GP-PLYP-D3(BJ)": 11.54, "CCSD(T)": 11.59}, "agreement": "They agree on its sign, and span 0.30 eV (3% of ωB97M-V's).", "of_which_eV": {"zero-point": -0.02, "spin–orbit": -0.21}, "dissociation_energy_of_RhClBr⁺_into_these_in_ωB97M-V_eV": 1.52}, {"dissociative ionisation": "e⁻ + RhClBr → RhCl + Br⁺ + 2 e⁻", "eV": {"ωB97M-V": 14.16, "PBE0-D3(BJ)": 14.48, "r²SCAN-D4": 14.8, "B2GP-PLYP-D3(BJ)": 14.16, "CCSD(T)": 14.31}, "agreement": "They agree on its sign, and span 0.64 eV (5% of ωB97M-V's).", "of_which_eV": {"zero-point": -0.03, "spin–orbit": -0.22}, "dissociation_energy_of_RhClBr⁺_into_these_in_ωB97M-V_eV": 4.21}, {"dissociative attachment": "e⁻ + RhClBr → RhCl⁻ + Br", "eV": {"ωB97M-V": 0.94, "PBE0-D3(BJ)": 1.23, "r²SCAN-D4": 1.35, "B2GP-PLYP-D3(BJ)": 1.08, "CCSD(T)": 1.06}, "agreement": "They agree on its sign, and span 0.41 eV (44% of ωB97M-V's).", "of_which_eV": {"zero-point": -0.03, "spin–orbit": -0.25}, "dissociation_energy_of_RhClBr⁻_into_these_in_ωB97M-V_eV": 4.41}, {"dissociative attachment": "e⁻ + RhClBr → RhCl + Br⁻", "eV": {"ωB97M-V": -0.78, "PBE0-D3(BJ)": -0.54, "r²SCAN-D4": -0.34, "B2GP-PLYP-D3(BJ)": -0.74, "CCSD(T)": -0.62}, "agreement": "They agree on its sign, and span 0.44 eV (56% of ωB97M-V's).", "of_which_eV": {"zero-point": -0.03, "spin–orbit": -0.02}, "dissociation_energy_of_RhClBr⁻_into_these_in_ωB97M-V_eV": 2.69}, {"ion pair": "e⁻ + RhClBr → RhCl⁺ + Br⁻ + e⁻", "eV": {"ωB97M-V": 8.24, "PBE0-D3(BJ)": 8.37, "r²SCAN-D4": 8.44, "B2GP-PLYP-D3(BJ)": 8.3, "CCSD(T)": 8.33}, "agreement": "They agree on its sign, and span 0.20 eV (2% of ωB97M-V's).", "of_which_eV": {"zero-point": -0.02, "spin–orbit": -0.06}}]}], "notes": ["In ωB97M-V the lowest dissociative ionisation here is e⁻ + RhClBr → RhCl⁺ + Br + 2 e⁻, at 11.47 eV. It's the lowest in the other methods too.", "In ωB97M-V the lowest dissociative attachment here is e⁻ + RhClBr → RhCl + Br⁻, at -0.78 eV. It's the lowest in the other methods too."]}, "structures": [{"species": "RhClBr", "spin": "quartet", "⟨S²⟩_in_ωB97M-V": 3.76, "spins_relaxed": ["doublet", "quartet"], "electronic_energies_of_other_low_spins_over_this_one_eV": {"doublet": {"ωB97M-V": 0.43, "PBE0-D3(BJ)": 0.5, "r²SCAN-D4": 0.51, "B2GP-PLYP-D3(BJ)": 0.32}}, "starts_relaxed": {"by the learned potential": 18, "by DFT": 11}, "in_ωB97X-D3(BJ)": {"parts": [{"part": "Rh", "count": 1, "Hirshfeld_charge_e": 0.47, "Hirshfeld_spin": 2.39}, {"part": "Cl", "count": 1, "distances_Å": {"Rh–Cl": 2.208}, "Hirshfeld_charge_e": -0.25, "Hirshfeld_spin": 0.3}, {"part": "Br", "count": 1, "distances_Å": {"Rh–Br": 2.337}, "Hirshfeld_charge_e": -0.22, "Hirshfeld_spin": 0.31}], "angles_degrees": {"Br–Rh–Cl": [180]}, "zero_point_energy_eV": 0.049, "harmonic_wavenumbers_cm⁻¹": "58 59 264 408", "atoms_Å": "Rh 0.000 0.000 0.000; Cl -1.831 0.510 1.124; Br 1.939 -0.539 -1.188"}}, {"species": "RhClBr⁺", "spin": "triplet", "⟨S²⟩_in_ωB97M-V": 2.02, "spins_relaxed": ["singlet", "triplet", "quintet"], "electronic_energies_of_other_low_spins_over_this_one_eV": {"quintet": {"ωB97M-V": 0.1, "PBE0-D3(BJ)": -0.08, "r²SCAN-D4": -0.18, "B2GP-PLYP-D3(BJ)": 0.05}, "singlet": {"ωB97M-V": 0.19, "PBE0-D3(BJ)": 0.2, "r²SCAN-D4": 0.17, "B2GP-PLYP-D3(BJ)": 0.27, "note": "This is a mixture of spins (⟨S²⟩ is 0.98 in ωB97M-V), so the pure singlet's gap may differ much. It's probably about twice as large."}}, "starts_relaxed": {"by the learned potential": 72, "by DFT": 22}, "in_ωB97X-D3(BJ)": {"parts": [{"part": "Rh", "count": 1, "Hirshfeld_charge_e": 0.72, "Hirshfeld_spin": 1.38}, {"part": "Cl", "count": 1, "distances_Å": {"Rh–Cl": 2.109}, "Hirshfeld_charge_e": 0.07, "Hirshfeld_spin": 0.25}, {"part": "Br", "count": 1, "distances_Å": {"Rh–Br": 2.236}, "Hirshfeld_charge_e": 0.21, "Hirshfeld_spin": 0.37}], "angles_degrees": {"Br–Rh–Cl": [93]}, "zero_point_energy_eV": 0.059, "harmonic_wavenumbers_cm⁻¹": "128 347 472", "atoms_Å": "Rh 0.000 0.000 0.000; Cl 0.055 -0.292 -2.088; Br 2.154 0.592 0.101"}}, {"species": "RhClBr⁻", "spin": "triplet", "⟨S²⟩_in_ωB97M-V": 2.01, "spins_relaxed": ["singlet", "triplet"], "electronic_energies_of_other_low_spins_over_this_one_eV": {"singlet": {"ωB97M-V": 0.41, "PBE0-D3(BJ)": 0.4, "r²SCAN-D4": 0.52, "B2GP-PLYP-D3(BJ)": 0.47, "note": "This is a mixture of spins (⟨S²⟩ is 1.00 in ωB97M-V), so the pure singlet's gap may differ much. It's probably about twice as large."}}, "starts_relaxed": {"by the learned potential": 40, "by DFT": 15}, "in_ωB97X-D3(BJ)": {"parts": [{"part": "Rh", "count": 1, "Hirshfeld_charge_e": -0.02, "Hirshfeld_spin": 1.81}, {"part": "Cl", "count": 1, "distances_Å": {"Rh–Cl": 2.32}, "Hirshfeld_charge_e": -0.49, "Hirshfeld_spin": 0.09}, {"part": "Br", "count": 1, "distances_Å": {"Rh–Br": 2.441}, "Hirshfeld_charge_e": -0.49, "Hirshfeld_spin": 0.09}], "angles_degrees": {"Br–Rh–Cl": [180]}, "zero_point_energy_eV": 0.041, "harmonic_wavenumbers_cm⁻¹": "65 66 207 317", "atoms_Å": "Rh 0.000 0.000 0.000; Cl -1.921 0.517 1.193; Br 2.020 -0.548 -1.255"}}], "notes_on_the_results": {"doubts": ["The methods disagree on the spin of RhClBr⁺: the quintet is lower in PBE0-D3(BJ) and r²SCAN-D4, by up to 0.18 eV. The relaxed RhClBr⁺ is taken as the triplet in every method.", "In the reference determinant of B2GP-PLYP-D3(BJ), RhClBr⁺ is a mixture of spins (⟨S²⟩ is 2.17, against 2.00 for a pure triplet), which makes B2GP-PLYP-D3(BJ) less sure.", "In the reference determinant of CCSD(T), RhBr⁻ is a mixture of spins (⟨S²⟩ is 1.49, against 0.75 for a pure doublet), which makes CCSD(T) less sure.", "In ωB97M-V, RhCl⁻ is a mixture of spins (⟨S²⟩ is 1.00, against 0.75 for a pure doublet), and no energy is corrected for that.", "In r²SCAN-D4 the adiabatic ionisation energy is above the vertical one, by up to 0.20 eV in electronic energy, which a method's own lowest structures and states couldn't give. These are single points on ωB97X-D3(BJ)'s, so at least one of the two values is poor there."]}, "run_times": ["search over shapes, conformers and spins, with the learned potential OrbMol-v2 (3 atoms): 13 s on 4 vCPUs (AMD EPYC).", "ωB97X-D3(BJ) relaxations of a neutral species, with its vibrations, and its single points in four functionals and with spin–orbit coupling, and its ions at that structure, its Hartree–Fock orbitals and its dipole in small fields, in PySCF, 5 runs (1 to 3 atoms): 18 to 922 s each on 4 vCPUs (AMD EPYC).", "CCSD(T) in a quadruple-zeta basis, in PySCF, 12 runs (2 to 3 atoms): 104 to 731 s each on 8 vCPUs (AMD EPYC, Intel Xeon).", "search over the ions' shapes, conformers and spins, with the learned potential OrbMol-v2 (3 atoms): 37 s on 4 vCPUs (AMD EPYC).", "ωB97X-D3(BJ) relaxations of a cation, with its vibrations, and its single points in four functionals and with spin–orbit coupling, in PySCF, 5 runs (1 to 3 atoms): 14 to 1,175 s each on 4 vCPUs (AMD EPYC).", "ωB97X-D3(BJ) relaxations of an anion, with its vibrations, and its single points in four functionals and with spin–orbit coupling, in PySCF, 5 runs (1 to 3 atoms): 13 to 800 s each on 4 vCPUs (AMD EPYC, Intel Xeon).", "CCSD(T) in a quadruple-zeta basis, in PySCF, 6 runs (1 atoms): 6 to 16 s each on 4 vCPUs (AMD EPYC)."]}